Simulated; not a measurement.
{"formula": "LaNiSn2", "space_group": "Cmcm", "property": "plasma frequency and Fermi velocity", "method": {"name": "r²SCAN", "program": "The DFT code and BoltzTraP2 26.3.1", "known_error": "In our tests on 28 metals, its plasma frequencies missed the measured ones by 13% in the median and were mostly too high, most of all in the magnets Fe and FeSn, at 1.7 and 2.6 times the measured."}, "notes": ["BoltzTraP2 interpolated the bands from 484 irreducible k-points. The sums over the Fermi surface are at 300 K, without spin–orbit coupling. The plasma frequency is Drude's, unscreened. All electrons are taken to have one mean free path λ, which isn't calculated. Correlations that make electrons heavier are left out."], "values": {"plasma_frequency_eV": 3.95, "rms_fermi_velocity_1e5_m_per_s": 5.47, "resistivity_times_mean_free_path_1e-16_ohm_m2": 18.5, "lowest_plasma_frequency_eV": 3.36, "highest_plasma_frequency_eV": 4.25, "resistivity_times_mean_free_path_along_best_axis_1e-16_ohm_m2": 16.2, "resistivity_times_mean_free_path_along_worst_axis_1e-16_ohm_m2": 24.8}, "structure": {"cell": {"a": 4.53, "b": 18.29, "c": 4.549}, "sites": [["La", "4c", 0, 0.1097, 0.25], ["Ni", "4c", 0, 0.3172, 0.25], ["Sn", "4c", 0, 0.453, 0.25], ["Sn", "4c", 0, 0.7496, 0.25]], "relaxed_in": "r²SCAN", "starting_structure": "a calculated one from the Materials Project"}, "ground_state": {"method": "r²SCAN", "program": "dft", "energy_above_hull_meV_per_atom": 0, "magnetic_order": "none"}, "notes_on_the_results": {"notes": ["The plasma frequency is 4.25 eV along c, 4.17 along a and 3.36 along b, with a root mean square of 3.95.", "The resistivity times λ is 16.2 × 10⁻¹⁶ Ω m² along c, 16.7 along a and 24.8 along b, with a harmonic mean of 18.5."]}, "run_times": {"this_property": ["r²SCAN single point with band energies (8 atoms, 280 k-points, bands at 79 k-points): 14 s on 4 vCPUs (AMD EPYC).", "r²SCAN single point with band energies, 4 runs (8 atoms, 280 k-points): from 7 s (bands at 204 k-points) to 28 s (bands at 320 k-points) on 16 vCPUs, summing to 77 s.", "BoltzTraP2, band interpolation and Boltzmann transport, 3 runs (8 atoms, 4 bands): from 4 s (79 irreducible k-points) to 4 s (484 irreducible k-points) on 4 vCPUs (AMD EPYC), summing to 12 s.", "Together these used 22 vCPU-minutes."]}}